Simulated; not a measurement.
{"formula": "SrAl4", "space_group": "I4/mmm", "property": "surface energy and work function", "of": {"face": "(1 0 1)", "terminations": ["Sr, with Al at 1.03 Å beneath it as cut", "Al, with Al at 0.55 Å and Al at 1.52 Å beneath it as cut"]}, "method": {"name": "r²SCAN on a slab", "program": "dft", "known_error": "In our r²SCAN tests, work functions were 0.2 eV too low on average and up to 0.7 (37 faces of 16 crystals), and five elements' mean surface energies within 21% of measurement; compounds' are untested."}, "notes": ["The surface stress is rough: in our test on one face of a metal, it went from 0.8 to 1.9 N/m with the mesh and the thickness.", "The cut breaks 29.8 Sr–Al (3.41 to 3.58 Å) and 14.9 Al–Al (2.68 to 3.15 Å) bonds per nm², for the two new faces together.", "The slab's two sides differ, so its energy and stress are their means, and any pair of numbers is in the order of the terminations.", "The slab is bare and stoichiometric. A learned potential (PET-OMat) chose its cut and starting positions, from which r²SCAN relaxed it, with its middle held. A reconstruction may have been missed, and no other thickness was tried."], "values": {"mean_surface_energy_J_per_m2": 0.97, "work_function_eV": [2.17, 4.45], "mean_tensile_surface_stress_averaged_over_directions_N_per_m": 0.7, "outer_atoms_move_out_from_slab_middle_A": [{"Sr": -0.18}, {"Al": -0.23}]}, "structure": {"cell": {"a": 4.455, "c": 11.208}, "sites": [["Sr", "2a", 0, 0, 0], ["Al", "4d", 0, 0.5, 0.25], ["Al", "4e", 0, 0, 0.3833]], "relaxed_in": "r²SCAN", "starting_structure": "a calculated one from the Materials Project", "slab": {"atoms": 20, "thickness_A": 16.6, "surface_cell": {"a": 4.46, "b": 6.43, "gamma": 110.3}}}, "measured": ["The measured work function is 3.05 eV, on the (001) face, at room temperature, by ultraviolet photoemission, on a film (Schlipf et al., Physical Review B, 2013).", "A measured value depends on the face, and on how clean and flat the surface was."], "ground_state": {"method": "r²SCAN", "program": "dft", "energy_above_hull_meV_per_atom": 0, "magnetic_order": "none"}, "notes_on_the_results": {"notes": ["Another cut of this face gives 0.9 J/m²."]}, "run_times": {"this_property": ["The learned potential PET-OMat, first guess at the structure, which DFT may not use (5 atoms): 7 s on 4 vCPUs (AMD EPYC).", "The learned potential PET-OMat, screening and relaxations of candidate slabs, 3 runs (at most 112 atoms): from 31 s (1 face) to 2.0 min (12 faces) on 16 vCPUs, summing to 3.1 min.", "r²SCAN relaxation in a fixed cell, 5 runs (cell with vacuum): from 12 s (15 atoms, 81 k-points, 4 steps) to 45 s (40 atoms, 27 k-points, 5 steps) on 16 vCPUs, summing to 2.6 min.", "r²SCAN single point, 7 runs: from 10 s (15 atoms, 169 k-points, cell with vacuum) to 51 s (20 atoms, 169 k-points, cell with vacuum) on 16 vCPUs, summing to 3.5 min.", "r²SCAN single point, 3 runs (5 atoms): from 29 s (2,028 k-points) to 43 s (1,944 k-points) on 4 vCPUs (AMD EPYC), summing to 1.8 min.", "Together these used 2.6 vCPU-hours.", "These runs were for 5 cuts of its faces together."]}}